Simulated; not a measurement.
{"formula": "Ca2Mg6Ge3", "space_group": "P-62m", "property": "optical response and colour of a metal", "method": {"name": "r²SCAN", "program": "dft", "known_error": "In our tests on 21 metals, its reflectance near 633 nm missed the measured one by 4 percentage points in the median, but by 19 to 28 in copper, TiN and AuAl₂, and in an earlier test by 38 in VN."}, "notes": ["The spectrum is that of independent particles, without local fields or spin–orbit coupling. The free electrons' damping isn't calculated, but taken as 0.1 eV. The transitions between bands are smeared by 0.1 eV, and their lifetimes, which would smooth peaks and dips, are left out.", "A reflectance is a flat surface's at normal incidence, and the colour is that of its mirror reflection in daylight. They and ε are means over polarisations. The film is free-standing and has that mean ε, and the sunlight is AM1.5G. The sphere is far smaller than the wavelength, and a value for a range is a mean over photon energy. The dip is the lowest clear local minimum from 390 to 750 nm, and its place is only rough.", "The lowest plasmon is taken as the first energy at which ε₁ rises through zero with an ε₂ under 2, or under 5 if that zero is sharp. The strongest peak of energy loss can lie far higher. Over 8 eV ε₁ often grazes zero, so the plasmon can be many eV wide, and another zero could have counted. Its energy hasn't been tested against measurement."], "structure": {"cell": {"a": 8.196, "c": 4.47}, "sites": [["Ca", "2c", "1/3", "2/3", 0], ["Mg", "3f", 0.208, 0, 0], ["Mg", "3g", 0.703, 0, 0.5], ["Ge", "3g", 0.3773, 0, 0.5]], "relaxed_in": "r²SCAN", "starting_structure": "a calculated one from the Open Quantum Materials Database"}, "values": {"unscreened_plasma_energy_of_free_electrons_eV": 2.6, "least_unscreened_plasma_energy_over_polarisations_eV": 2.01, "polarisation_of_plasmon_and_onset": "along c", "lowest_plasmon_eV": 12.4, "interband_onset_eV": null, "reflectance_percent": {"450 nm": 52, "550 nm": 51, "633 nm": 47, "650 nm": 46}, "permittivity_at_633_nm": {"ε1": 11, "ε2": 18}, "dip_in_reflectance": {"wavelength_nm": 660, "reflectance_percent": 46}, "interband_ε2": {"0.5 eV": 40, "0.75 eV": 20, "1 eV": 8.6, "1.25 eV": 12, "1.5 eV": 22, "2 eV": 20, "3 eV": 19, "5 eV": 3.9}, "colour_CIELAB": {"L*": 77, "a*": -3, "b*": -2, "C*": 3}, "sunlight_absorbed_by_an_opaque_piece_percent": 50, "daylight_through_a_10_nm_film_percent": 20, "width_of_hyperbolic_range_eV": 0.0, "absorption_of_a_small_sphere_in_water_um2_per_um3": {"400 to 700 nm": 12, "700 to 1350 nm": 4.5}, "mean_interband_ε2_from_800_to_2500_nm": 19}, "ground_state": {"method": "r²SCAN", "program": "dft", "energy_above_hull_meV_per_atom": 119, "magnetic_order": "none"}, "notes_on_the_results": {"notes": ["The free electrons' plasma energy is 2.60 eV (2.0 across c and 3.5 along c). The plasmon is given for light polarised along c, where the crystal conducts best. That polarisation's ε₁ first rises through zero at 0.86 eV, but with an ε₂ of 10 that is too damped to count as a plasmon. The lowest zero that is sharp, or has little loss, is the plasmon at 12.40 eV.", "Up to 8 eV, the mean ε₂ of the transitions between bands has local peaks of 43 at 0.6 eV and 23 at 2.3 eV. For light polarised along c, the ε₂ of the transitions between bands is already over 1 at 0.3 eV, the lowest energy that is looked at, so no onset is given. A clear window, in which it stays under 1 just above the plasmon, is looked for only where the plasmon lies under 5 eV.", "At 633 nm, depending on the polarisation, it reflects 48% across c and 45% along c, a contrast of 3 points.", "Between 0.5 and 5 eV, a small sphere of it in water absorbs with its most prominent peak at 0.92 eV, where its cross-section for each volume is 6.9 μm² per μm³ and ε is 0.98 + 12i for the polarisation that absorbs most. By 5 eV that cross-section has risen further, to 130. The sphere's plasmon needs ε₁ near −3.5 and a small ε₂.", "From 2.41 eV to 2.81 eV, ε₁ is negative for one polarisation and positive for another, and that is the widest of several such stretches. But to count as hyperbolic it has to be larger in size than ε₂ in both, and no such range is 0.05 eV wide. Within that stretch it comes nearest at 2.60 eV, where ε is −2.8 + 20i across c and 6.2 + 18i along c."]}, "run_times": {"this_property": ["r²SCAN single point with independent-particle optics (11 atoms, 270 k-points, 145 bands, k·p interpolation between the k-points): 2.8 min on 4 vCPUs (Intel Xeon)."]}}